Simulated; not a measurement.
{"formula": "TiMnAl2", "space_group": "P4/mmm", "property": "magnetic ground state among collinear orders", "method": {"name": "r²SCAN", "program": "dft", "known_error": "On metals of V to Ni other than oxides and halides in our tests, it told rightly whether a magnet has a net moment or is an antiferromagnet in 82 of 96, made strong magnets' net moments 14% too large on average, and gave moments to 13 of 22 that have no magnetic order. Its competing phases and elements may have used any of our builds. Put on one zero, their energies agreed within 0.13 meV per atom in nine of ten, but about one magnetic run in fifty ended in another state."}, "notes": ["The moments are spins alone, and a site's is that within a sphere whose radius is about 0.4 of its atom's shortest bond.", "Moments that are too large can reverse the polarisation's sign, as they do in iron.", "In our tests r²SCAN made most magnetic metals' net moments too large, a few by over half. A weak moment can be several times too large, and even a large one may not be real."], "caution": "Some of these results are doubtful; see the notes after them.", "values": {"magnetic_order": "ferromagnetic", "kind_of_order_is_decided_in_this_method": false, "net_moment_μB_per_formula_unit": 3.07, "magnetisation_T": 0.6, "site_moments_μB": {"Mn": 3.15, "Al": -0.06}, "spin_polarisation_at_fermi_level_percent": -30, "list_of_orders": [{"order": "parallel spins", "energy_meV_per_magnetic_atom": 0}, {"order": "spins opposed in none of the Mn–Mn pairs at 2.80 Å, none at 3.96 Å and all at 7.64 Å", "energy_meV_per_magnetic_atom": 7.2}, {"order": "spins opposed in half of the Mn–Mn pairs at 2.80 Å, half at 3.96 Å and all at 7.64 Å", "energy_meV_per_magnetic_atom": 63}, {"order": "spins opposed in 1/4 of the Mn–Mn pairs at 2.80 Å, half at 3.96 Å and none at 7.64 Å", "energy_meV_per_magnetic_atom": 70}, {"order": "spins opposed in all of the Mn–Mn pairs at 2.80 Å, none at 3.96 Å and none at 7.64 Å", "energy_meV_per_magnetic_atom": 211}]}, "structure": {"cell": {"a": 2.801, "c": 7.616}, "sites": [["Ti", "1a", 0, 0, 0], ["Mn", "1b", 0, 0, 0.5], ["Al", "2h", 0.5, 0.5, 0.2665]], "relaxed_in": "r²SCAN", "starting_structure": "a calculated one from the Alexandria database"}, "ground_state": {"method": "r²SCAN", "program": "dft", "energy_above_hull_meV_per_atom": 25}, "notes_on_the_results": {"notes": ["By their coarse meshes of k-points, the list's energies can be several meV off.", "The polarisation is averaged over about 0.1 eV, and is negative since it favours the minority spin.", "The magnetic order is undecided, since the lowest states are too close to rank with confidence. One of them has opposed spins and no net moment, and the values are for another.", "This is the lowest state found from eight collinear starts. The list's distances and energies, per Mn, are from rougher runs with fewer k-points, on the structure relaxed from parallel spins. With the two compared states relaxed and with the full k-points, the best other state lies 1.3 meV per Mn higher. The list leaves out further states, from +170 up."]}}